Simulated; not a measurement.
{"formula": "Cs2TiTeS2", "space_group": "Cmcm", "property": "electric field gradients and quadrupole couplings", "method": {"name": "r²SCAN+rVV10", "program": "dft", "known_error": "In our tests on 74 crystals, 83 quadrupole couplings of various elements lay typically 10% from the measured ones, and within 25% four times in five, though small ones can be far off."}, "notes": ["The gradients are for atoms at rest. Vzz is the tensor's principal value of largest size. A coupling is the size of eQVzz/h, for the isotope's tabulated quadrupole moment Q (Stone, IAEA, INDC(NDS)-0833, 2021).", "Spin–orbit coupling is left out, which can move the gradients at and beside Te. In our tests it moved some heavy elements' by next to nothing, and Bi's in Bi₂Se₃ by over half.", "The remaining notes are on the crystal's structure and ground state.", "The gap in r²SCAN+rVV10 is typically 20 to 30% too narrow, by our tests."], "caution": "Some of these results are doubtful; see the notes after them.", "values": {"sites": {"Cs": {"Vzz_1e21_V_per_m2": -5.65, "asymmetry": 0.91, "isotope": "133Cs", "quadrupole_coupling_size_MHz": 0.469, "highest_NQR_line_MHz": 0.092}, "Ti": {"Vzz_1e21_V_per_m2": 3.97, "asymmetry": 0.28, "Vzz_axis": "along b (towards a neighbouring Te)", "isotope": "49Ti", "quadrupole_coupling_size_MHz": 23.7, "highest_NQR_line_MHz": 5.04}, "Te": {"Vzz_1e21_V_per_m2": 6.91, "asymmetry": 0.53}, "S": {"Vzz_1e21_V_per_m2": 1.54, "asymmetry": 0.54, "isotope": "33S", "quadrupole_coupling_size_MHz": 2.58, "highest_NQR_line_MHz": 1.35}}}, "structure": {"cell": {"a": 12.417, "b": 9.73, "c": 6.61}, "sites": [["Cs", "8g", 0.1665, 0.1804, 0.25], ["Ti", "4c", 0, 0.5656, 0.25], ["Te", "4c", 0, 0.8337, 0.25], ["S", "8e", 0.3708, 0, 0]], "relaxed_in": "r²SCAN+rVV10", "starting_structure": "a calculated one, made by putting other elements into a structure from the Materials Project or the Crystallography Open Database and relaxing it with the learned potential PET-OMat"}, "ground_state": {"method": "r²SCAN+rVV10", "program": "dft", "energy_above_hull_meV_per_atom": 0, "magnetic_order": "none"}, "notes_on_the_results": {"notes": ["Where the asymmetry is near 1, Vzz's sign and axis say little."]}, "run_times": {"this_property": ["r²SCAN+rVV10 single point with electric field gradients (12 atoms, 90 k-points): 36 s on 4 vCPUs (Intel Xeon)."]}}